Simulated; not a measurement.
{"formula": "La2Ni3ZnSi4", "space_group": "P-4m2", "property": "orbital make-up of the electronic states", "method": {"name": "r²SCAN, with Löwdin's projections of the states", "program": "our DFT code", "known_error": "In our tests on 61 crystals, our DFT code and VASP agreed within 0.05 eV on a centre and 1 point on a share nine times in ten, but another choice of orbitals often changes a share by 10 to 60% of itself, and typically moves a centre by 0.1 eV, or by 0.3 for an early metal's d and 0.7 for a metal's p."}, "notes": ["Our DFT code projects the states on free atoms' orbitals, made orthogonal by Löwdin's method, and our own script averages over energy, so counts and shares are approximate.", "A shell's centre is the mean energy of the middle 80% of its filled states, over all its element's atoms, and its marks are the means around their 10% and 90% points. Its count includes its share of the bonds, so a formally empty shell has one too.", "In our tests against measurement (in arXiv:1505.05245 and arXiv:2007.11150), r²SCAN put the d states of Zn and Cd 1.6 to 3.2 eV too high.", "Energies are from the Fermi level, and states are counted down to −12 eV, or −17 for La 5d, Zn 3d and Si 3p. A shell may have gaps between its marks, so its centre is a mean and needn't be a level. Weight in a distant band can pull a mark far out, and the centre too.", "Densities of states are of both spins, and are converged to about 5%, except beside narrow peaks and in dips. Those at the Fermi level are averaged over about 0.1 eV, so beside a steep edge they take in its tail.", "The rest of the states lies in shells that aren't named, such as most elements' outer s, or in no orbital, as between the atoms. Most metals' empty p shells aren't projected on, so their neighbours' counts and shares take in part of that weight.", "The d shell of La is wide enough to take in part of the neighbours' states, so its weight in the filled states and at the Fermi level can be too high.", "The f shell of La is empty in the free atom, so its count is mixed in from other states, and its weight in the filled states and at the Fermi level depends much on the projection."], "values": {"filled_shells": {"La 5d": {"electrons_per_atom": 2.5, "centre_eV": -2.87, "lower_mark_eV": -8.1, "upper_mark_eV": -0.4}, "La 4f": {"electrons_per_atom": 0.2, "centre_eV": -1.93, "lower_mark_eV": -5.5, "upper_mark_eV": -0.3}, "Ni 3d": {"electrons_per_atom": 8.9, "centre_eV": -2.13, "lower_mark_eV": -3.5, "upper_mark_eV": -0.9}, "Zn 3d": {"electrons_per_atom": 9.9, "centre_eV": -7.64, "lower_mark_eV": -8.2, "upper_mark_eV": -7.1}, "Si 3p": {"electrons_per_atom": 3.1, "centre_eV": -3.19, "lower_mark_eV": -7.5, "upper_mark_eV": -0.7}}, "states_at_the_fermi_level_per_eV_per_atom": 0.39, "mean_states_per_eV_per_atom_in_ranges_from_the_fermi_level": {"−1.5 to 0 eV": 0.8, "−0.3 to 0 eV": 0.43, "0 to 0.3 eV": 0.38, "0 to 1.5 eV": 0.3}, "shares_at_the_fermi_level_percent": {"Ni 3d": 30, "Si 3p": 28, "La 5d": 26, "La 4f": 4, "the rest": 11}, "states_at_the_fermi_level_per_eV_per_atom_of_its_element": {"La 5d": 0.51, "La 4f": 0.076, "Ni 3d": 0.39, "Zn 3d": 0.015, "Si 3p": 0.28}}, "structure": {"cell": {"a": 4.105, "c": 9.817}, "sites": [["La", "2g", 0, 0.5, 0.2555], ["Ni", "1a", 0, 0, 0], ["Ni", "2g", 0, 0.5, 0.6166], ["Zn", "1b", 0.5, 0.5, 0], ["Si", "1c", 0.5, 0.5, 0.5], ["Si", "1d", 0, 0, 0.5], ["Si", "2g", 0, 0.5, 0.8624]], "relaxed_in": "r²SCAN", "starting_structure": "a calculated one from the Alexandria database"}, "ground_state": {"method": "r²SCAN", "program": "our DFT code", "energy_above_hull_meV_per_atom": 4, "magnetic_order": "none"}, "notes_on_the_results": {"notes": ["Within 1.5 eV of the Fermi level the density of states, per eV and atom and averaged over about 0.1 eV, is highest (1.12) at −1.40 eV. Within 1.5 eV of the Fermi level it is lowest (0.20) at +1.15 eV."]}, "run_times": {"this_property": ["Our DFT code, r²SCAN single point with density of states (10 atoms, 324 k-points, 1,792-point k-mesh for the density of states): 32 s on 16 vCPUs (AMD EPYC)."]}}